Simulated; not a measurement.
{"formula": "C5H5BrN2", "space_group": "P2_1/c", "property": "relaxed structure and formation energy", "method": {"name": "r²SCAN+rVV10", "program": "dft", "known_error": "On molecular and organic crystals with hydrogen in our tests, none with a Hubbard U, it put 14 formation energies 0.1 eV per atom below their measured enthalpies, and made volumes 5% too small, on average. Its competing phases and elements may have used any of our builds. Put on one zero, their energies agreed within 0.13 meV per atom in nine of ten, but about one magnetic run in fifty ended in another state."}, "notes": ["The hull is built from a list of measured and predicted phases of these elements, in the same method. Most of those were relaxed by a learned potential and then loosely by DFT, which in a few left the potential's cell as it was.", "The formation energy leaves out zero-point energy, which matters with so much hydrogen, and in our tests those of compounds rich in N–H bonds lay 0.06 to 0.19 eV per atom below their measured enthalpies.", "The cohesive energy is relative to free atoms, and not to free molecules.", "An organic compound can lie far above the hull and still keep, since its bonds change only over high barriers.", "The groups are judged by their atoms' distances, and leave out bonds to metals.", "A label such as C1 counts that element's sites, in the structure's order.", "The formation energy is relative to graphite, H₂ molecules, N₂ molecules and solid Br₂.", "In a crystal of molecules, the gap in r²SCAN+rVV10 was typically 35 to 45% narrower than by G₀W₀ in our tests."], "caution": "Some of these results are doubtful; see the notes after them.", "values": {"formation_energy_eV_per_atom": -0.042, "energy_above_hull_meV_per_atom": 279, "cohesive_energy_eV_per_atom": 4.76, "band_gap_eV": 3.32, "gap_is_direct": false, "least_direct_gap_eV": 3.34, "density_g_per_cm3": 2.04, "volume_Å3_per_atom": 10.83, "magnetic_order": "none", "covalent_groups_of_non_metals_per_formula_unit": {"C5H5BrN2": 1}, "dimensions_of_bonding": 0, "is_polar": false, "nearest_neighbours_Å": {"H–N": 1.01, "C–H": 1.08, "C–N": 1.33, "C–C": 1.37, "C–Br": 1.9}, "neighbours": {"C1": "1 H at 1.09 Å, 1 N at 1.33 Å and 1 C at 1.38 Å (N–C–C 124°)", "C2": "2 N at 1.35 Å and 1 C at 1.41 Å", "C3 and C5": "1 H at 1.08 Å and 2 C at 1.37 to 1.39 Å (C–C–C 118 to 119°)", "C4": "2 C at 1.37 and 1.41 Å (121° apart) and 1 Br at 1.90 Å", "H1": "1 N at 1.03 Å, facing 1 N at 1.94 Å (N–H···N 174°)", "H2, H4 and H5": "1 C at 1.08 to 1.09 Å", "H3": "1 N at 1.01 Å, with 1 Br to the side at 2.66 Å (N–H···Br 108°)", "N1": "2 C at 1.33 and 1.35 Å (120° apart)", "N2": "2 H at 1.01 and 1.03 Å (118° apart) and 1 C at 1.35 Å", "Br": "1 C at 1.90 Å"}, "lowest_mixture_of_other_formulas": [{"formula": "NH4Br", "space_group": "P-43m", "share_of_atoms": 0.462, "formation_energy_eV_per_atom": -0.6, "structure_is_from": "the Materials Project"}, {"formula": "C", "share_of_atoms": 0.346}, {"formula": "C3H6N6", "space_group": "P2_1/c", "share_of_atoms": 0.192, "formation_energy_eV_per_atom": -0.23}], "energy_above_that_mixture_meV_per_atom": 279}, "measured": ["The calculation began from the structure of COD 2233707 (doi:10.1107/S1600536811055541).", "Measured: volume 11.45 Å³/atom (diffraction).", "Measured: volume 11.37 Å³/atom (173 K, diffraction)."], "structure": {"cell": {"a": 12.07, "b": 3.884, "c": 12.743, "beta": 109.43}, "sites": [["C", "4e", 0.1392, 0.1868, 0.3363], ["C", "4e", 0.1813, 0.5746, 0.0086], ["C", "4e", 0.2514, 0.1366, 0.3328], ["C", "4e", 0.297, 0.6371, 0.0095], ["C", "4e", 0.3317, 0.5357, 0.9219], ["H", "4e", 0.0566, 0.6405, 0.0842], ["H", "4e", 0.0733, 0.1828, 0.7682], ["H", "4e", 0.1943, 0.6856, 0.6544], ["H", "4e", 0.2766, 0.235, 0.2645], ["H", "4e", 0.4201, 0.5873, 0.9226], ["N", "4e", 0.1042, 0.0832, 0.4201], ["N", "4e", 0.1444, 0.6578, 0.0942], ["Br", "4e", 0.4071, 0.6493, 0.6359]], "relaxed_in": "r²SCAN+rVV10", "before_relaxation": {"source": "a measured one from the Crystallography Open Database", "space_group": "P2_1/c", "cell": {"a": 12.218, "b": 4.001, "c": 12.845, "beta": 109.73}, "sites": [["C", "4e", 0.1398, 0.1833, 0.3385], ["C", "4e", 0.1818, 0.5765, 0.0074], ["C", "4e", 0.2501, 0.1374, 0.3347], ["C", "4e", 0.2952, 0.6332, 0.0088], ["C", "4e", 0.3298, 0.5296, 0.9229], ["H", "4e", 0.077, 0.655, 0.085], ["H", "4e", 0.085, 0.2024, 0.7785], ["H", "4e", 0.18, 0.71, 0.638], ["H", "4e", 0.271, 0.2168, 0.2742], ["H", "4e", 0.4066, 0.5713, 0.9237], ["N", "4e", 0.1044, 0.0781, 0.4207], ["N", "4e", 0.1453, 0.6641, 0.0923], ["Br", "4e", 0.4044, 0.6562, 0.634]]}}, "notes_on_the_results": {"notes": ["DFT reaches this structure both by itself and after a learned potential has taken the relaxation's first steps. No distortion of lower symmetry was looked for, except any that an order of spins or orbitals brings, so the crystal may be unstable against one.", "The strongest bonds, judged by their lengths, form separate C₅H₅N₂Br groups, and the shortest contact between those is H–N at 1.94 Å. Between atoms other than H it is N–N at 2.96 Å.", "Learned potentials relaxed some other structures of this formula and put them higher, and DFT didn't calculate them, so one may still be lower. The nearest is in space group P2_1, and is estimated to lie about 15 meV per atom higher.", "The relaxed crystal is itself among the listed phases, and the Materials Project or the COD lists a sample in its space group.", "No moments survive from a start with parallel spins.", "The band gap is indirect, from a point near k = (0, 0.29, 0) to the zone-boundary point k = (0, 0.5, 0). The least direct gap lies at a point near k = (0, 0.46, 0). Here k is in the reciprocal axes of the conventional cell."]}, "run_times": {"relaxation_and_ground_state": ["The learned potential PET-MAD, first guess at the structure, which DFT may not use (52 atoms): 49 s on 4 vCPUs (Intel Xeon).", "r²SCAN+rVV10 single point, 2 runs (52 atoms, 18 k-points, spin-polarised): 9 to 10 s each on 16 vCPUs (AMD EPYC).", "r²SCAN+rVV10 relaxation, 5 runs (52 atoms): from 7 s (18 k-points, 2 steps) to 27 s (18 k-points, 14 steps) on 16 vCPUs (AMD EPYC), summing to 69 s.", "r²SCAN+rVV10 single point with band energies, 3 runs (52 atoms, 18 k-points): from 8 s (bands at 14 k-points) to 15 s (bands at 51 k-points) on 16 vCPUs (AMD EPYC), summing to 31 s.", "Together these used 35 vCPU-minutes."]}}